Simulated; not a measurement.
{"formula": "NbV2Ge6", "space_group": "C222", "property": "magnetic ground state among collinear orders", "method": {"name": "r²SCAN", "program": "dft", "known_error": "On metals of V to Ni other than oxides and halides in our tests, it told rightly whether a magnet has a net moment or is an antiferromagnet in 82 of 96, made strong magnets' net moments 14% too large on average, and gave moments to 13 of 22 that have no magnetic order. Its competing phases and elements may have used any of our builds. Put on one zero, their energies agreed within 0.13 meV per atom in nine of ten, but about one magnetic run in fifty ended in another state."}, "notes": ["The moments are spins alone, and a site's is that within a sphere whose radius is about 0.4 of its atom's shortest bond.", "The polarisation is averaged over about 0.1 eV.", "Moments that are too large can reverse the polarisation's sign, as they do in iron.", "In our tests r²SCAN made most magnetic metals' net moments too large, a few by over half. A weak moment can be several times too large, and even a large one may not be real."], "caution": "Some of these results are doubtful; see the notes after them.", "values": {"magnetic_order": "ferromagnetic", "kind_of_order_is_decided_in_this_method": false, "net_moment_μB_per_formula_unit": 0.97, "magnetisation_T": 0.084, "site_moments_μB": {"V": 0.51}, "spin_polarisation_at_fermi_level_percent": 21, "list_of_orders": [{"order": "parallel spins", "energy_meV_per_magnetic_atom": 0}, {"order": "spins opposed in half of the V–V pairs at 4.85 Å (0.8 μB on only half of the V)", "energy_meV_per_magnetic_atom": 4.4}, {"order": "spins opposed in none of the V–V pairs at 3.31 Å, none at 4.75 Å, none at 4.85 Å and all at 5.04 Å", "energy_meV_per_magnetic_atom": 5.8}, {"order": "spins opposed in all of the V–V pairs at 3.31 Å, all at 4.75 Å, none at 4.85 Å and all at 5.04 Å (0.4 μB on V)", "energy_meV_per_magnetic_atom": 7.9}]}, "structure": {"cell": {"a": 4.873, "b": 8.381, "c": 6.647}, "sites": [["Nb", "2a", 0, 0, 0], ["V", "4k", 0.25, 0.25, 0.6683], ["Ge", "4g", 0, 0.3345, 0], ["Ge", "8l", 0.245, 0.4148, 0.3387]], "relaxed_in": "r²SCAN", "starting_structure": "a calculated one from the Alexandria database"}, "ground_state": {"method": "r²SCAN", "program": "dft", "energy_above_hull_meV_per_atom": 77}, "notes_on_the_results": {"notes": ["By their coarse meshes of k-points, the list's energies can be several meV off.", "The magnetic order is undecided, since the lowest states are too close to rank with confidence. One of them has opposed spins and no net moment, and the values are for another. DFT often gives a metal weak moments that the real one lacks, so this one's may not be real.", "This is the lowest state found from ten collinear starts. The list's distances and energies, per V, are from rougher runs with fewer k-points, on the structure relaxed from parallel spins. With the two compared states relaxed and with the full k-points, the best other state lies 1.7 meV per V higher. The list leaves out further states, from +8.2 up."]}}